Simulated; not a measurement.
{"formula": "TbPd2Si2", "space_group": "I4/mmm", "property": "orbital make-up of the electronic states", "method": {"name": "r²SCAN, with Löwdin's projections of the states", "program": "our DFT code", "known_error": "In our tests on 61 crystals, our DFT code and VASP agreed within 0.05 eV on a centre and 1 point on a share nine times in ten, but another choice of orbitals often changes a share by 10 to 60% of itself, and typically moves a centre by 0.1 eV, or by 0.3 for an early metal's d and 0.7 for a metal's p."}, "notes": ["Our DFT code projects the states on free atoms' orbitals, made orthogonal by Löwdin's method, and our own script averages over energy, so counts and shares are approximate.", "A shell's centre is the mean energy of the middle 80% of its filled states, over all its element's atoms, and its marks are the means around their 10% and 90% points. Its count includes its share of the bonds, so a formally empty shell has one too.", "Energies are from the Fermi level, and states are counted down to −12 eV, or −17 for Tb 5d and Si 3p. A shell may have gaps between its marks, so its centre is a mean and needn't be a level. Weight in a distant band can pull a mark far out, and the centre too.", "Densities of states are of both spins, and are converged to about 5%, except beside narrow peaks and in dips. Those at the Fermi level are averaged over about 0.1 eV, so beside a steep edge they take in its tail.", "The rest of the states lies in shells that aren't named, such as most elements' outer s, or in no orbital, as between the atoms. Most metals' empty p shells aren't projected on, so their neighbours' counts and shares take in part of that weight.", "The d shell of Tb is wide enough to take in part of the neighbours' states, so its weight in the filled states and at the Fermi level can be too high.", "The remaining notes are on the crystal's structure and ground state.", "Tb is calculated as trivalent, with its 4f electrons held in the core, so their moment and levels are left out. Its PAW file is pslibrary's, regenerated with an added f projector that was set by agreement with VASP."], "structure": {"cell": {"a": 4.141, "c": 9.904}, "sites": [["Tb", "2a", 0, 0, 0], ["Pd", "4d", 0, 0.5, 0.25], ["Si", "4e", 0, 0, 0.3827]], "relaxed_in": "r²SCAN", "starting_structure": "a measured one from the Crystallography Open Database"}, "values": {"filled_shells": {"Tb 5d": {"electrons_per_atom": 2.1, "centre_eV": -2.66, "lower_mark_eV": -7.7, "upper_mark_eV": -0.3}, "Pd 4d": {"electrons_per_atom": 9.3, "centre_eV": -3.94, "lower_mark_eV": -5.7, "upper_mark_eV": -1.9}, "Si 3p": {"electrons_per_atom": 2.9, "centre_eV": -3.65, "lower_mark_eV": -6.6, "upper_mark_eV": -0.7}}, "states_at_the_fermi_level_per_eV_per_atom": 0.42, "mean_states_per_eV_per_atom_in_ranges_from_the_fermi_level": {"−1.5 to 0 eV": 0.53, "−0.3 to 0 eV": 0.54, "0 to 0.3 eV": 0.37, "0 to 1.5 eV": 0.31}, "shares_at_the_fermi_level_percent": {"Si 3p": 30, "Pd 4d": 29, "Tb 5d": 28, "the rest": 13}, "states_at_the_fermi_level_per_eV_per_atom_of_its_element": {"Tb 5d": 0.57, "Pd 4d": 0.31, "Si 3p": 0.31}}, "ground_state": {"method": "r²SCAN", "program": "our DFT code", "energy_above_hull_meV_per_atom": 0, "magnetic_order_without_4f_moments": "none"}, "notes_on_the_results": {"notes": ["Within 1.5 eV of the Fermi level the density of states, per eV and atom and averaged over about 0.1 eV, is highest (0.69) at −0.70 eV. It stays above half of that from −2.03 to +0.42 eV. Within 1.5 eV of the Fermi level it is lowest (0.20) at the upper end of that range."]}, "run_times": {"this_property": ["Our DFT code, r²SCAN single point with density of states (5 atoms, 9×9×9 k-mesh, 17×17×17 k-mesh for the density of states): 23 s on 4 vCPUs (AMD EPYC)."]}}